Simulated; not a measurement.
{"formula": "GdInBr6", "space_group": "C2", "property": "orbital make-up of the electronic states", "method": {"name": "r²SCAN+rVV10, with Löwdin's projections of the states", "program": "our DFT code", "known_error": "In our tests on 61 crystals, our DFT code and VASP agreed within 0.05 eV on a centre and 1 point on a share nine times in ten, but another choice of orbitals often changes a share by 10 to 60% of itself, and typically moves a centre by 0.1 eV, or by 0.3 for an early metal's d and 0.7 for a metal's p."}, "notes": ["Our DFT code projects the states on free atoms' orbitals, made orthogonal by Löwdin's method, and our own script averages over energy, so counts and shares are approximate.", "A shell's centre is the mean energy of the middle 80% of its filled states, over all its element's atoms, and its marks are the means around their 10% and 90% points. Its count includes its share of the bonds, so a formally empty shell has one too.", "r²SCAN puts Gd's filled 4f states about 3 eV too high, and its empty ones too low.", "Energies are from the valence-band top, and states are counted down to −12 eV, or −17 for Gd 5d, In 5s, In 5p and Br 4p. A shell may have gaps between its marks, so its centre is a mean and needn't be a level. Weight in a distant band can pull a mark far out, and the centre too.", "The shares of the highest filled and the lowest empty state are means over any states that are degenerate with them. Those within 0.3 eV can differ, since a flatter band nearby can outweigh that state.", "The rest of the states lies in shells that aren't named, such as most elements' outer s, or in no orbital, as between the atoms. Most metals' empty p shells aren't projected on, so their neighbours' counts and shares take in part of that weight.", "The d shell of Gd is wide enough to take in part of the neighbours' states, so its weight in the filled states can be too high.", "These states are calculated without spin–orbit coupling, which would split Br 4p, Gd 4f and In 5p.", "The remaining notes are on the crystal's structure and ground state.", "The gap of a halide in r²SCAN+rVV10 is typically 25 to 35% too narrow, by our tests.", "r²SCAN+rVV10 can choose the wrong magnetic order, or give one to a crystal that really has none."], "caution": "The crystal's structure or ground state is in some doubt; see the notes after the results.", "values": {"filled_shells": {"Gd 5d": {"electrons_per_atom": 1.7, "centre_eV": null, "lower_mark_eV": null, "upper_mark_eV": -0.8}, "Gd 4f": {"electrons_per_atom": 7.1, "centre_eV": -3.76, "lower_mark_eV": -3.8, "upper_mark_eV": -3.7}, "In 5s": {"electrons_per_atom": 0.9, "centre_eV": -5.49, "lower_mark_eV": -13.2, "upper_mark_eV": -4.6}, "In 5p": {"electrons_per_atom": 1.5, "centre_eV": null, "lower_mark_eV": null, "upper_mark_eV": -2.1}, "Br 4p": {"electrons_per_atom": 5.3, "centre_eV": -1.3, "lower_mark_eV": -2.9, "upper_mark_eV": -0.3}}, "shares_within_0.3_eV_of_the_valence_band_top_percent": {"Br 4p": 98, "Gd 5d": 1, "Gd 4f": 1, "the rest": 1}, "shares_within_0.3_eV_of_the_conduction_band_bottom_percent": {"Gd 4f": 42, "In 5s": 27, "Br 4p": 18, "Gd 5d": 10, "the rest": 4}, "shares_of_the_highest_filled_state_percent": {"Br 4p": 98, "Gd 5d": 1}, "shares_of_the_lowest_empty_state_percent": {"In 5s": 44, "Br 4p": 28, "Gd 5d": 16, "the rest": 12}, "other_spins_edge_below_the_valence_band_top_eV": 0.05, "other_spins_edge_above_the_conduction_band_bottom_eV": 0.04, "top_and_bottom_have_opposite_spins": false}, "structure": {"cell": {"a": 6.927, "b": 11.995, "c": 6.739, "beta": 109.8}, "sites": [["Gd", "2a", 0, 0, 0], ["In", "2a", 0, 0.3323, 0], ["Br", "4c", 0.2347, 0.1733, 0.2526], ["Br", "4c", 0.2358, 0.3341, 0.7551], ["Br", "4c", 0.257, 0.9896, 0.7513]], "relaxed_in": "r²SCAN+rVV10", "starting_structure": "a calculated one from the Open Quantum Materials Database"}, "ground_state": {"method": "r²SCAN+rVV10", "program": "our DFT code", "energy_above_hull_meV_per_atom": 28, "magnetic_order": "ferromagnetic", "kind_of_order_is_decided_in_this_method": false}, "notes_on_the_results": {"notes": ["Part of Gd 5d lies far down, among the s bands, which pull its lower mark down to −13.4 eV, and can pull its centre too, which comes out at −3.00 eV, so neither is given as a value.", "Part of In 5p lies far down, among the s bands, which pull its lower mark down to −13.7 eV, and can pull its centre too, which comes out at −6.08 eV, so neither is given as a value.", "The remaining notes are on the crystal's structure and ground state.", "The magnetic order is undecided, since the lowest states are too close to rank with confidence."]}, "run_times": {"this_property": ["Our DFT code, r²SCAN+rVV10 single point with density of states (8 atoms, 100 k-points, 900-point k-mesh for the density of states, spin-polarised): 3.0 min on 16 vCPUs (Intel Xeon)."]}}